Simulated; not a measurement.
{"formula": "Hf2GeAs", "space_group": "R-3m", "property": "orbital make-up of the electronic states", "method": {"name": "r²SCAN, with Löwdin's projections of the states", "program": "our DFT code", "known_error": "In our tests on 61 crystals, our DFT code and VASP agreed within 0.05 eV on a centre and 1 point on a share nine times in ten, but another choice of orbitals often changes a share by 10 to 60% of itself, and typically moves a centre by 0.1 eV, or by 0.3 for an early metal's d and 0.7 for a metal's p."}, "notes": ["Our DFT code projects the states on free atoms' orbitals, made orthogonal by Löwdin's method, and our own script averages over energy, so counts and shares are approximate.", "A shell's centre is the mean energy of the middle 80% of its filled states, over all its element's atoms, and its marks are the means around their 10% and 90% points. Its count includes its share of the bonds, so a formally empty shell has one too.", "Energies are from the Fermi level, and states are counted down to −17 eV. A shell may have gaps between its marks, so its centre is a mean and needn't be a level. Weight in a distant band can pull a mark far out, and the centre too.", "Densities of states are of both spins, and are converged to about 5%, except beside narrow peaks and in dips. Those at the Fermi level are averaged over about 0.1 eV, so beside a steep edge they take in its tail.", "The rest of the states lies in shells that aren't named, such as most elements' outer s, or in no orbital, as between the atoms. Most metals' empty p shells aren't projected on, so their neighbours' counts and shares take in part of that weight.", "These states are calculated without spin–orbit coupling, which would split Hf 5d."], "structure": {"cell": {"a": 3.824, "c": 18.757}, "sites": [["Hf", "6c", 0, 0, 0.2518], ["Ge", "3a", 0, 0, 0], ["As", "3b", 0, 0, 0.5]], "relaxed_in": "r²SCAN", "starting_structure": "a calculated one from the Alexandria database"}, "values": {"filled_shells": {"Hf 5d": {"electrons_per_atom": 3.0, "centre_eV": -3.46, "lower_mark_eV": null, "upper_mark_eV": -0.9}, "Ge 4s": {"electrons_per_atom": 1.3, "centre_eV": -9.48, "lower_mark_eV": -10.2, "upper_mark_eV": -7.1}, "Ge 4p": {"electrons_per_atom": 3.1, "centre_eV": -3.15, "lower_mark_eV": -5.5, "upper_mark_eV": -1.5}, "As 4s": {"electrons_per_atom": 1.5, "centre_eV": -12.24, "lower_mark_eV": -13.1, "upper_mark_eV": -10.0}, "As 4p": {"electrons_per_atom": 3.8, "centre_eV": -4.22, "lower_mark_eV": -5.9, "upper_mark_eV": -2.3}}, "states_at_the_fermi_level_per_eV_per_atom": 0.38, "mean_states_per_eV_per_atom_in_ranges_from_the_fermi_level": {"−1.5 to 0 eV": 0.23, "−0.3 to 0 eV": 0.34, "0 to 0.3 eV": 0.37, "0 to 1.5 eV": 0.52}, "shares_at_the_fermi_level_percent": {"Hf 5d": 76, "Ge 4p": 9, "As 4p": 9, "Ge 4s": 1, "As 4s": 1, "the rest": 5}, "states_at_the_fermi_level_per_eV_per_atom_of_its_element": {"Hf 5d": 0.58, "Ge 4s": 0.01, "Ge 4p": 0.13, "As 4s": 0.008, "As 4p": 0.13}}, "ground_state": {"method": "r²SCAN", "program": "our DFT code", "energy_above_hull_meV_per_atom": 26, "magnetic_order": "none"}, "notes_on_the_results": {"notes": ["Part of Hf 5d lies far down, among the s bands, which pull its lower mark down to −8.6 eV, so that isn't given as a value.", "Within 1.5 eV of the Fermi level the density of states, per eV and atom and averaged over about 0.1 eV, is highest (0.76) at the upper end of that range. Within 1.5 eV of the Fermi level it is lowest (0.16) at −1.30 eV."]}, "run_times": {"this_property": ["Our DFT code, r²SCAN single point with density of states (4 atoms, 11×11×11 k-mesh, 20×20×20 k-mesh for the density of states): 15 s on 16 vCPUs (AMD EPYC)."]}}